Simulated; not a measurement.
{"molecule": "Ga(tBu)3", "what": "The cross section and rate for the ionisation of tris(tert-butyl)gallium by electrons, with its polarisability, in the gas", "formula": "C12H27Ga", "ligands": {"tBu": "tert-butyl"}, "about": "Each species is calculated as one molecule in vacuum, in its lowest form found. Molecules are chosen to fill series, and some have never been made.", "series": ["The ions of M(tBu)3, in the gas", "The ions of GaX3, in the gas", "The ions of GaMe₃₋ₙ(tBu)ₙ, in the gas", "The ions of Ga(tBu)ₙ, in the gas"], "method": {"structure": "The lowest form found of the neutral, a singlet, from starts that the learned potential OrbMol-v2 proposed. It was relaxed in ωB97X-D3(BJ), in PySCF.", "cross_section": "The binary-encounter-Bethe (BEB) model of Kim and Rudd (Phys. Rev. A 50, 3954), a formula with no fitted constant, on the binding and kinetic energies of Hartree–Fock orbitals from PySCF 2.15.1. Those are in def2-TZVP. The level with the largest share (100%) of the orbital that ωB97X-D3(BJ)'s ion lacks is moved to ωB97M-V's vertical ionisation energy, as is any that lies above that, and the others keep Hartree–Fock's energies, which are often too deep. The rates depend strongly on those levels, so they're rougher than the peak. It's the total over all the ions that a collision gives, but leaves out excitation followed by autoionisation. Orbitals of like energies are listed together. Atoms beyond Ne have that basis uncontracted, and SBKJC core potentials, after Huo and Kim (Chem. Phys. Lett. 319, 576). Ionisation from those cores is left out.", "on_G₀W₀'s_levels": "The same sum, on ωB97X-D3(BJ)'s orbitals in that basis, with their binding energies from PySCF's G₀W₀ (density-fitted, by analytic continuation), and with no level moved. Each estimates a band of the photoelectron spectrum, without spin–orbit coupling, though beyond about 20 eV a real band often breaks up into satellites. Levels that DFT puts deeper than 40 eV only keep DFT's energies, and are marked so. A level's make-up is Löwdin's, in the free atoms' orbitals.", "dipole_and_polarisability": "ωB97M-V without its VV10 term, in PySCF, with all electrons in x2c-TZVPPall and diffuse functions. The polarisability is the electronic part alone, from the dipole in small static fields."}, "checks_against_measurements": ["On 13 measured peak cross sections of main-group molecules (etchants, CO2 and halides of Si, Ga, Ge and Sn), BEB on Hartree–Fock's levels is off by a mean of 1.54 Å² (20.6%), and it misses the limits that were set beforehand (20% in values, 50% in their differences, and 85% of those with the right sign). Its mean signed error is -9.8%, and its largest is 3.71 Å². Its differences between related molecules are 38% off, and 10 of the 11 that are clearly not zero have the right sign. On those 13, BEB on G₀W₀'s levels is off by 22.7%, and misses the limits too. On 7 more (alcohols, oxides of nitrogen and C2H2), which are too few to judge, the two are off by 12.5% and 20.6%, or 16.1% and 19.5% with a rough value for SiMe4.", "The rates, and the cross sections away from the peak, aren't checked.", "On 240 measured photoelectron bands up to 20 eV, of 50 small closed-shell molecules with no metal (matched in order), G₀W₀ is off by a mean of 0.24 eV (1.6%) and at most 1.0 eV, which passes the limit of 3% that was set beforehand. On 58 measured first bands of closed shells, many with heavy atoms, G₀W₀ is off by a mean of 0.15 eV (1.3%) and at most 0.5 eV, which passes the limit of 3% that was set beforehand. Radicals' aren't checked.", "On 16 measured polarisabilities (of hydrides, halides, three metallocenes and OsO4), ωB97M-V is off by a mean of 0.31 Å³ (3.6%), which passes the limit of 6% that was set beforehand, as do its trends. It had no case like this one, so this counts as unchecked."], "vertical_ionisation_energy_eV": {"ωB97M-V": 8.04, "PBE0-D3(BJ)": 7.75, "r²SCAN-D4": 7.58, "B2GP-PLYP-D3(BJ)": 7.95}, "Hartree–Fock_orbitals_[binding_eV,kinetic_eV,electrons]": [[9.0, 37.2, 4, "moved to the ionisation energy"], [12.1, 34.8, 2], [12.3, 30.5, 2], [12.5, 34.1, 10], [13.8, 28.5, 6], [14.2, 27.5, 6], [14.5, 26.8, 6], [15.8, 26.6, 6], [16.1, 25.1, 6], [16.6, 23.6, 4], [17.7, 22.4, 2], [19.8, 36.8, 4], [20.4, 33.7, 2], [25.1, 35.0, 12], [28.9, 49.8, 4], [29.2, 43.8, 2], [31.0, 341.1, 10], [122.1, 166.8, 6], [178.1, 88.6, 2], [305.1, 435.9, 24]], "BEB_cross_section_Å²": {"10 eV": 0.805, "12 eV": 1.58, "15 eV": 4.35, "20 eV": 12.0, "30 eV": 23.6, "50 eV": 33.3, "70 eV": 35.4, "100 eV": 34.5, "200 eV": 27.4, "500 eV": 16.2, "1000 eV": 9.85}, "its_peak": {"eV": 74, "Å²": 35.4}, "BEB_rate_coefficient_for_Maxwellian_electrons_m³_per_s": {"kT = 2 eV": {"value": 1e-15, "with_the_methods'_highest_and_lowest_ionisation_energies": [1e-15, 1.3e-15]}, "kT = 3 eV": {"value": 7.2e-15, "with_the_methods'_highest_and_lowest_ionisation_energies": [7.2e-15, 8.3e-15]}, "kT = 5 eV": {"value": 4.5e-14, "with_the_methods'_highest_and_lowest_ionisation_energies": [4.5e-14, 4.8e-14]}, "kT = 10 eV": {"value": 2.4e-13, "with_the_methods'_highest_and_lowest_ionisation_energies": [2.4e-13, 2.4e-13]}}, "on_G₀W₀'s_levels": {"G₀W₀_levels_[binding_eV,kinetic_eV,electrons,make-up]": [[8.3, 39.2, 4, "61% C 2p"], [11.2, 36.0, 2, "74% C 2p, 24% H 1s"], [11.6, 34.7, 10, "73% C 2p, 23% H 1s"], [11.7, 31.1, 2, "55% C 2p, 25% H 1s"], [12.9, 29.2, 6, "57% C 2p, 42% H 1s"], [13.3, 28.4, 6, "61% C 2p, 37% H 1s"], [13.6, 27.6, 6, "62% C 2p, 36% H 1s"], [14.6, 27.6, 6, "68% C 2p, 28% H 1s"], [15.0, 25.8, 6, "66% C 2p, 29% H 1s"], [15.3, 24.1, 4, "66% C 2p, 27% H 1s"], [16.2, 23.4, 2, "68% C 2p, 21% H 1s"], [17.7, 39.3, 4, "40% C 2p, 29% C 2s"], [18.1, 35.1, 2, "39% C 2p, 27% C 2s"], [22.0, 37.5, 12, "48% C 2s, 34% H 1s"], [24.6, 315.6, 6, "87% Ga 3d"], [25.0, 68.4, 4, "57% C 2s"], [25.0, 348.9, 4, "98% Ga 3d"], [25.2, 61.3, 2, "59% C 2s"], [104.4, 165.6, 6, "100% Ga 3p", "DFT's"], [155.2, 87.9, 2, "99% Ga 3s", "DFT's"], [279.2, 435.5, 24, "99% C 1s", "DFT's"]], "BEB_cross_section_Å²": {"10 eV": 0.62, "12 eV": 1.61, "15 eV": 5.59, "20 eV": 14.8, "30 eV": 27.7, "50 eV": 37.8, "70 eV": 39.7, "100 eV": 38.3, "200 eV": 30.2, "500 eV": 17.8, "1000 eV": 10.8}, "its_peak": {"eV": 72, "Å²": 39.7}, "BEB_rate_coefficient_for_Maxwellian_electrons_m³_per_s": {"kT = 2 eV": 1.1e-15, "kT = 3 eV": 8.3e-15, "kT = 5 eV": 5.3e-14, "kT = 10 eV": 2.8e-13}, "agreement": "Its first level, at 8.31 eV, is 3% above ωB97M-V's vertical ionisation energy without its spin–orbit shift. Its peak is 12% above that on Hartree–Fock's levels, and its rate at kT = 3 eV is 15% above theirs."}, "in_ωB97M-V": {"dipole_moment_D": 0.11, "mean_polarisability_Å³": 26.8}, "atoms_in_ωB97X-D3(BJ)_Å": "Ga 0.000 0.000 0.000; C 0.473 -1.235 2.495; C 0.893 0.072 1.798; C 0.453 1.255 2.668; C 2.423 0.114 1.668; H 0.933 -1.308 3.499; H -0.621 -1.294 2.638; H 0.783 -2.130 1.931; H 0.759 2.221 2.236; H -0.638 1.287 2.817; H 0.917 1.185 3.671; H 2.767 1.026 1.151; H 2.895 0.114 2.670; H 2.822 -0.751 1.120; C -0.617 -2.455 -1.252; C 0.527 -1.426 -1.314; C 1.843 -2.134 -0.974; C 0.634 -0.866 -2.740; H -1.593 -2.014 -1.511; H -0.712 -2.908 -0.249; H -0.435 -3.284 -1.964; H 2.028 -2.959 -1.689; H 2.706 -1.451 -1.037; H 1.838 -2.574 0.035; H -0.304 -0.409 -3.085; H 0.887 -1.675 -3.453; H 1.428 -0.104 -2.824; C -1.410 2.583 -0.004; C -1.646 1.102 -0.336; C -2.179 1.009 -1.771; C -2.705 0.524 0.621; H -2.340 3.165 -0.158; H -1.099 2.736 1.039; H -0.639 3.032 -0.653; H -3.129 1.569 -1.862; H -1.476 1.443 -2.500; H -2.382 -0.028 -2.079; H -2.394 0.584 1.677; H -2.929 -0.535 0.399; H -3.658 1.080 0.531", "run_times": ["ωB97X-D3(BJ) relaxations of a neutral species, with its vibrations, and its single points in four functionals and with spin–orbit coupling, and its ions at that structure, its Hartree–Fock orbitals and its dipole in small fields, in PySCF (40 atoms): 4,890 s on 16 vCPUs (AMD EPYC).", "ωB97X-D3(BJ) single points of a neutral and its cation, with the neutral's Hartree–Fock orbitals and G0W0 levels, in PySCF (40 atoms): 1,164 s on 32 vCPUs (Intel Xeon)."]}